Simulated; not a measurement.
{"formula": "CuAl2", "space_group": "I4/mcm", "property": "the elastic constants, and the bulk, shear and Young's moduli", "method": {"name": "small strains, starting from the crystal as relaxed in rVV10", "program": "VASP 6.6.1", "run_in": "rVV10", "as_run": ["VASP strained the relaxed crystal, in rVV10."], "in_general": "The cell is strained slightly along each independent direction, its atoms are relaxed, and the elastic constants are read from the stresses, in the ground state's own method and magnetic order. The moduli are Hill's means for a dense polycrystal at 0 K. They say how a perfect crystal gives at first, and nothing of when it yields or breaks. Our DFT code, VASP or ABINIT gives the forces and stresses, and our own scripts fit the constants to them. Outside our DFT code they also relax the atoms, and they correct VASP's stress for its cutoff."}, "notes": ["VASP strained the relaxed crystal, in rVV10."], "structure": {"cell": {"a": 6.098, "c": 4.843}, "sites": [["Cu", "4a", 0, 0, 0.25], ["Al", "8h", 0.1568, 0.6568, 0]], "relaxed_in": "rVV10", "starting_structure": "a measured one from the Crystallography Open Database"}, "values": {"bulk_modulus_in_GPa": 98, "shear_modulus_in_GPa": 37, "Young's_modulus_in_GPa": 98}, "notes_on_the_results": {"notes": ["Elastic constants in GPa (atoms relaxed under strains of about 2%, x along a and y in the plane of a and b): C₁₁ = 168, C₁₂ = 67.7, C₁₃ = 55.0, C₃₃ = 188, C₄₄ = 22.6, C₆₆ = 40.0.", "A polycrystal, by Hill's mean: bulk modulus 97.7 GPa, shear modulus 36.9 GPa, Young's modulus 98.2 GPa, Poisson's ratio 0.33."]}, "run_times": {"this_calculation": ["The learned potential PET-OMat, finite-difference Hessian to precondition DFT's relaxation, 4 runs (6 atoms): 14 to 16 s each on 4 vCPUs (AMD EPYC), summing to 60 s.", "VASP, rVV10 relaxation in a fixed cell for the elastic constants, 4 runs (6 atoms, 14×14×14 k-mesh): from 3.9 min (4 steps) to 6.7 min (3 steps) on 16 vCPUs (AMD EPYC), summing to 20 min.", "Together these used 5.5 vCPU-hours."]}}